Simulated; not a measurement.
{"formula": "ZrCoRu2C", "space_group": "P4/mmm", "property": "magnetocrystalline anisotropy and orbital moments", "method": {"name": "r²SCAN with spin–orbit coupling, in the projected form, by second variation, summed by tetrahedra", "program": "dft", "known_error": "On 20 ferromagnetic metals in our tests, given their measured structures and orders, it had the measured easy direction for 16 and the anisotropy constant within a factor of two for 10, but another order can reverse its sign. r²SCAN has no unique form for spins that can tilt. On 60 random magnets with small cells, in the DFT code but with smearing, older PAW data and coarser k-meshes, the spin–orbit part in its multicollinear form, which we trust less, differed from the projected form's by a median of 21%, and had the other sign for 6. In the projected form, second variation came within 10% of self-consistent runs for 56 of the 58 of those that had both."}, "notes": ["The anisotropy field is 2K/M, the magnetic hardness is √(K/μ₀M²), and the bound on the energy product is for a coercivity as large as that field.", "The anisotropy is for 0 K, and includes the dipolar energy. We haven't tested the orbital moments against measurements.", "The remaining notes are on the crystal's structure and ground state.", "r²SCAN puts the magnetic metals Cr, Fe and Co too low in energy beside many of their compounds, so one that has been made can seem unstable, most of all where that element is among its competing phases.", "r²SCAN can give a metal moments that are too large, or that the real one lacks, and can choose the wrong order."], "structure": {"cell": {"a": 4.081, "c": 3.854}, "sites": [["Zr", "1a", 0, 0, 0], ["Co", "1c", 0.5, 0.5, 0], ["Ru", "2e", 0, 0.5, 0.5], ["C", "1d", 0.5, 0.5, 0.5]], "relaxed_in": "r²SCAN", "starting_structure": "a calculated one from the Alexandria database"}, "values": {"anisotropy_constant_MJ_per_m3": 0.18, "anisotropy_energy_meV_per_magnetic_atom": 0.072, "easy_axis": "c", "direction_is_clear_of_the_k_point_error": true, "anisotropy_field_T": 2.1, "magnetic_hardness_parameter": 2.25, "bound_on_the_energy_product_kJ_per_m3": 9, "spin_magnetisation_T": 0.21, "orbital_moments_μB": {"spins along c": {"Zr": -0.006, "Co": 0.041, "C": 0.003}, "spins along a": {"Zr": -0.004, "Co": 0.019, "C": -0.001}}}, "ground_state": {"method": "r²SCAN", "program": "dft", "energy_above_hull_meV_per_atom": 126, "magnetic_order": "ferromagnetic"}, "notes_on_the_results": {"notes": ["Spin–orbit coupling is added to the collinear state by second variation. In r²SCAN the spin moments within atomic spheres are Zr −0.11, Co 1.12, Ru 0.14 μB.", "The easy axis is c. Spins at right angles to it, along a, cost 0.072 meV per magnetic atom more, so K = 0.180 MJ/m³, to within about 0.015 from the k-points and how they are summed.", "In meV per magnetic atom, the energy along a less that along c is made of +0.069 from spin–orbit coupling in second variation with smearing, +0.001 from removing the smearing and +0.003 from the dipolar fields between the atoms (without a sample's shape). Half the change in each element's spin–orbit energy is Zr −0.020, Co +0.081, Ru −0.001, C +0.000. That splits what two elements cause together equally between them, and would add up to the first part if second order were exact.", "Orbital moments are means over a site's atoms, projected on orthogonalised (Löwdin) atomic orbitals, in second variation, and positive where parallel to the atom's spin.", "The dipolar part is summed over the spin density of the run without spin–orbit coupling. It leaves out each atom's field on itself, taking an atom to be all the points that lie nearest to it.", "In its projected form, r²SCAN sees the spin density only along the direction that is being tested, so a tilt of the spins away from that direction has no exchange field.", "The finest k-mesh has 5,488 points. The directions' energies are summed on it by tetrahedra, which have no smearing but converge more slowly with the k-mesh. The density, the spin and orbital moments and the elements' shares have a Gaussian smearing of 0.1 eV. The PAW data and the cutoff, of 561 eV, are the defaults of the DFT code."]}, "run_times": {"this_property": ["r²SCAN single point (5 atoms, 686 k-points, spin-polarised): 32 s on 4 vCPUs (Intel Xeon).", "NumPy and SciPy, dipolar sum over the spin density: 5 s on 4 vCPUs (Intel Xeon).", "r²SCAN single point with force-theorem magnetic anisotropy, continued from the converged state (5 atoms, 686 k-points, 5,488-point k-mesh for the non-self-consistent bands, spin-polarised): 3.1 min on 4 vCPUs (Intel Xeon).", "Together these used 15 vCPU-minutes."]}}